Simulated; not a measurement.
{"formula": "Ti4MnIr", "space_group": "P4/mmm", "property": "altermagnetism and spin splitting", "method": {"name": "r²SCAN", "program": "dft", "known_error": "Its classing of a given order agreed with a second analysis for all 137 antiferromagnets in our tests, so it is as sure as the calculated order and structure."}, "notes": ["The values leave out spin–orbit coupling.", "The remaining notes are on the crystal's structure and ground state.", "r²SCAN can give a metal moments that are too large, or that the real one lacks, and can choose the wrong order."], "structure": {"cell": {"a": 3.062, "c": 9.619}, "sites": [["Ti", "2g", 0, 0, 0.3361], ["Ti", "2h", 0.5, 0.5, 0.1514], ["Mn", "1a", 0, 0, 0], ["Ir", "1d", 0.5, 0.5, 0.5]], "relaxed_in": "r²SCAN", "starting_structure": "a calculated one from the Alexandria database"}, "values": {"is_altermagnet": false, "largest_spin_moment_within_a_sphere_μB": 1.85}, "ground_state": {"method": "r²SCAN", "program": "dft", "energy_above_hull_meV_per_atom": 69, "magnetic_order": "antiferromagnetic"}, "notes_on_the_results": {"notes": ["In the calculated order, spins are parallel out to 9.19 Å, and opposed in all of the Mn–Mn pairs at 9.62 Å and in none at 9.68 Å. The real crystal's pattern can be another.", "It isn't an altermagnet, since a translation takes one spin's atoms to the other's, which makes the two spins' bands the same at every k-point. None of the orders that were searched is one."]}}